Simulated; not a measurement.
{"formula": "MnSb2S4", "space_group": "C2/m", "property": "orbital make-up of the electronic states", "method": {"name": "r²SCAN+rVV10, with Löwdin's projections of the states", "program": "our DFT code", "known_error": "In our tests on 61 crystals, our DFT code and VASP agreed within 0.05 eV on a centre and 1 point on a share nine times in ten, but another choice of orbitals often changes a share by 10 to 60% of itself, and typically moves a centre by 0.1 eV, or by 0.3 for an early metal's d and 0.7 for a metal's p."}, "notes": ["Our DFT code projects the states on free atoms' orbitals, made orthogonal by Löwdin's method, and our own script averages over energy, so counts and shares are approximate.", "A shell's centre is the mean energy of the middle 80% of its filled states, over all its element's atoms, and its marks are the means around their 10% and 90% points. Its count includes its share of the bonds, so a formally empty shell has one too.", "Energies are from the valence-band top, and states are counted down to −12 eV, or −17 for Sb 5s, Sb 5p and S 3p. A shell may have gaps between its marks, so its centre is a mean and needn't be a level. Weight in a distant band can pull a mark far out, and the centre too.", "The shares of the highest filled and the lowest empty state are means over any states that are degenerate with them. Those within 0.3 eV can differ, since a flatter band nearby can outweigh that state.", "The rest of the states lies in shells that aren't named, such as most elements' outer s, or in no orbital, as between the atoms. Most metals' empty p shells aren't projected on, so their neighbours' counts and shares take in part of that weight.", "These states are calculated without spin–orbit coupling, which would split Sb 5p.", "The remaining notes are on the crystal's structure and ground state.", "A crystal with this formula and space group has been made, but this one began from another, predicted structure, and needn't have the same arrangement of atoms.", "A non-collinear magnetic order, of which none was calculated, may be lower.", "Without a U, the gap in r²SCAN+rVV10 of a compound with moments on an open d shell can be several times too narrow.", "r²SCAN+rVV10 can choose the wrong magnetic order, or give one to a crystal that really has none."], "structure": {"cell": {"a": 12.422, "b": 3.788, "c": 7.92, "beta": 108.21}, "sites": [["Mn", "2a", 0, 0, 0], ["Sb", "4i", 0.2446, 0, 0.7578], ["S", "4i", 0.136, 0, 0.3152], ["S", "4i", 0.3776, 0, 0.0659]], "relaxed_in": "r²SCAN+rVV10", "starting_structure": "a guess, made by putting other elements into another crystal's structure, and relaxing or resizing it with learned potentials"}, "values": {"filled_shells": {"Mn 3d": {"electrons_per_atom": 5.3, "centre_eV": -2.84, "lower_mark_eV": -4.4, "upper_mark_eV": -0.8}, "Sb 5s": {"electrons_per_atom": 1.9, "centre_eV": -8.68, "lower_mark_eV": -14.2, "upper_mark_eV": -1.9}, "Sb 5p": {"electrons_per_atom": 2.4, "centre_eV": null, "lower_mark_eV": null, "upper_mark_eV": -1.9}, "S 3p": {"electrons_per_atom": 4.7, "centre_eV": -3.31, "lower_mark_eV": -6.2, "upper_mark_eV": -1.2}}, "shares_within_0.3_eV_of_the_valence_band_top_percent": {"S 3p": 60, "Mn 3d": 30, "Sb 5s": 4, "Sb 5p": 3, "the rest": 3}, "shares_within_0.3_eV_of_the_conduction_band_bottom_percent": {"Sb 5p": 60, "S 3p": 16, "Sb 5s": 4, "Mn 3d": 3, "the rest": 17}, "shares_of_the_highest_filled_state_percent": {"S 3p": 62, "Mn 3d": 28, "Sb 5s": 4, "Sb 5p": 3, "the rest": 2}, "shares_of_the_lowest_empty_state_percent": {"Sb 5p": 62, "S 3p": 13, "Mn 3d": 4, "Sb 5s": 4, "the rest": 18}}, "ground_state": {"method": "r²SCAN+rVV10", "program": "our DFT code", "energy_above_hull_meV_per_atom": 13, "magnetic_order": "antiferromagnetic"}, "notes_on_the_results": {"notes": ["Part of Sb 5p lies far down, among the s bands, which pull its lower mark down to −12.9 eV, and can pull its centre too, which comes out at −4.95 eV, so neither is given as a value.", "The remaining notes are on the crystal's structure and ground state.", "Another structure of this formula, a measured one (COD 9011491) in space group Pnma, lies 11 meV per atom below the crystal."]}, "run_times": {"this_property": ["Our DFT code, r²SCAN+rVV10 single point with density of states (14 atoms, 80 k-points, 640-point k-mesh for the density of states, spin-polarised): 83 s on 16 vCPUs (AMD EPYC)."]}}